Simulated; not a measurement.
{"formula": "Fr2KEuBr6", "space_group": "Fm-3m", "property": "magnetic ground state among collinear orders", "method": {"name": "r²SCAN+rVV10", "program": "dft", "known_error": "On compounds whose moments are Eu's in our tests, it told rightly whether a magnet has a net moment or is an antiferromagnet in 40 of 65, gave a net moment to 25 of the 51 antiferromagnets, and gave moments to all 6 that have no magnetic order."}, "notes": ["The moments are spins alone, and a site's is that within a sphere whose radius is about 0.4 of its atom's shortest bond.", "The values with spin–orbit coupling rest on a further run, with no atom moved and the spins started along c. All the others leave it out.", "Nearly all the compounds of Fr from which the hull is built are copies of like elements' compounds, so a missing competing phase is likelier than usual.", "r²SCAN puts Eu's filled 4f levels too high, which narrows the gap of a compound of divalent Eu or closes it, and its volume can be 5% too small. It also binds trivalent Eu too weakly, by about 0.6 eV for each Eu atom beyond its usual error, in our test against measurement.", "Beside the open 4f shell of trivalent Ce, Eu or Yb, the gap in r²SCAN+rVV10 usually opens at the 4f levels, and was 4 to 8 times too narrow in our tests on five oxides."], "caution": "Some of these results are doubtful; see the notes after them.", "values": {"magnetic_order": "ferromagnetic", "kind_of_order_is_decided_in_this_method": false, "net_moment_μB_per_formula_unit": 6.0, "magnetisation_T": 0.17, "site_moments_μB": {"Eu": 6.22, "Br": -0.04}, "with_spin_orbit": {"sizes_of_spin_moments_μB": {"Eu": 6.18}, "net_spin_moment_μB_per_formula_unit": 5.99}, "without_it_on_the_same_k_points": {"sizes_of_spin_moments_μB": {"Eu": 6.22}, "net_spin_moment_μB_per_formula_unit": 6.0}}, "structure": {"cell": {"a": 11.761}, "sites": [["Fr", "8c", 0.25, 0.25, 0.25], ["K", "4a", 0, 0, 0], ["Eu", "4b", 0.5, 0.5, 0.5], ["Br", "24e", 0.2602, 0, 0]], "relaxed_in": "r²SCAN+rVV10", "starting_structure": "a guess, made by putting other elements into another crystal's structure, with its cell estimated from like compounds, by learned potentials and a fit to DFT's volumes"}, "ground_state": {"method": "r²SCAN+rVV10", "program": "dft", "energy_above_hull_meV_per_atom": 19}, "notes_on_the_results": {"notes": ["Its Eu has a moment of about 6 μB, which marks it as trivalent, or nearly so. The real trivalent ion has no moment in its ground state, since its orbital moment, which is left out here, cancels its spin. r²SCAN+rVV10 also puts its one empty majority-spin 4f level at or just above the Fermi level, which closes any real gap or makes it far too narrow.", "The magnetic order is undecided, since the lowest states are too close to rank with confidence. One of them has opposed spins and no net moment, and the values are for another. The spins lie 8.3 Å or more apart and hardly couple, so they would be paramagnetic at all but the lowest temperatures.", "This is the lowest state found from ten collinear starts. With the two compared states relaxed and with the full k-points, the best other state, in which the share of Eu–Eu pairs that are opposed is 1/3 at 8.26 Å, lies within 0.1 meV per Eu of it.", "Parallel spins gain 191 meV per Eu on leaving the crystal's symmetry, under which the electrons share a degenerate level's orbitals equally. That comes from filling some of those orbitals rather than others, together with the distortion, and mostly from the filling if the atoms hardly move.", "Spin–orbit coupling, which the search of orders leaves out, splits an f shell's levels by itself, so the real crystal may gain nothing by distorting.", "A distortion to a lower symmetry strains the crystal by up to 1.4% and shifts atoms by up to 0.02 Å, which is averaged out in the structure that is given."]}}